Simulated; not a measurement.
{"series": "The size of Rh on a site of Al in metals", "what_changes": "the host", "about": "These values are gathered from the members' own records, and the series may have further members that aren't given here. A pair of members is compared in the methods that have both. The methods disagree on it if two put it in opposite orders, each by more than any stated margin, and it's otherwise too close to tell if one is within that margin. Signs are counted likewise. A percentage is null where the mean size is within the margin. Agreement between methods doesn't show that they're right.", "quantities": [{"quantity": "the relaxation volume, in Å³", "methods_and_checks": ["Plane-wave PAW DFT, from supercells' stresses, with each method on its own lattice. On about 4×4×4 k-points the main method (PBEsol, or RPBE in Fe, Co and Ni) missed 63 measured volumes of solutes and vacancies in elemental metals by just over 25% of their mean size on average, with every clear sign right, which narrowly fails a mark that was set beforehand. It was worst in iron and for both vacancies that were checked, whose contractions came out about twice the measured ones. No compound was checked. The series' departures from straight lines depend on the k-mesh, and are unsure."], "members": [{"member": "B2 NiAl", "PBEsol": 1.1, "r²SCAN": 1.3, "RPBE": 1.6}, {"member": "B2 RuAl", "PBEsol": 1.7, "r²SCAN": 2.0, "RPBE": 2.0}, {"member": "L1₂ Al3Sc", "PBEsol": -3.1, "r²SCAN": -2.8, "RPBE": -2.9}, {"member": "θ-phase CuAl2", "PBEsol": -5.6, "r²SCAN": -4.9, "RPBE": -5.2}], "agreement": {"margin": 0.7, "all methods": {"on_each_member's_sign": {"agree": 4, "disagree": 0}, "on_each_pair's_order": {"agree": 5, "disagree": 0, "too_close_to_tell": 1}}, "r²SCAN against PBEsol": {"on_each_member's_sign": {"agree": 4, "disagree": 0}, "on_each_pair's_order": {"agree": 5, "disagree": 0, "too_close_to_tell": 1}, "mean_difference": 0.375, "mean_absolute_difference_as_percent_of_the_mean_size": 13.0, "mean_absolute_difference_in_changes_between_members_as_percent_of_their_mean_size": 5.7}, "RPBE against PBEsol": {"on_each_member's_sign": {"agree": 4, "disagree": 0}, "on_each_pair's_order": {"agree": 5, "disagree": 0, "too_close_to_tell": 1}, "mean_difference": 0.35, "mean_absolute_difference_as_percent_of_the_mean_size": 12.2, "mean_absolute_difference_in_changes_between_members_as_percent_of_their_mean_size": 3.8}}}]}